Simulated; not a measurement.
{"formula": "NaCuNpSe3", "space_group": "Cmcm", "property": "electric field gradients and quadrupole couplings", "method": {"name": "r²SCAN", "program": "dft", "known_error": "In our tests on 74 crystals, none a known magnet or with a U, 83 quadrupole couplings lay typically 10% from the measured ones, but small ones can be far off, and in four salts with nearly degenerate d orbitals Fe's Mössbauer splittings were mostly 1.6 to 3 times too large."}, "notes": ["The gradients are for atoms at rest. Vzz is the tensor's principal value of largest size. A coupling is the size of eQVzz/h, for the isotope's tabulated quadrupole moment Q (Stone, IAEA, INDC(NDS)-0833, 2021). A site's number counts its element's sites in the structure's order.", "Spin–orbit coupling is left out, which can move the gradients at and beside Np. In our tests it moved some heavy elements' by next to nothing, and Bi's in Bi₂Se₃ by over half.", "The gradients are those of the magnetic state, whose order, uneven filling of the orbitals or slight distortion can give a site a gradient or an asymmetry that the structure's symmetry forbids. Where it makes a site's atoms differ, the largest is given. An NQR line leaves out the hyperfine field of that order, which would split it.", "The remaining notes are on the crystal's structure and ground state.", "A partly filled 5f shell has several states in r²SCAN, and a calculation can end in one that is up to 0.1 eV per atom above the lowest, with another gap and another ranking of the magnetic orders.", "The ground state's moments on neptunium are the spins alone, without the orbital moments that spin–orbit coupling brings. The real moments on neptunium, and their order, may be quite different, or they may vanish.", "r²SCAN puts the filled 5f levels of neptunium too high and the empty ones too low, so the real gap may be much wider than r²SCAN's.", "With spin–orbit coupling a gap in r²SCAN is usually too narrow, so it needn't be nearer the real one than the gap without.", "r²SCAN can choose the wrong magnetic order, or give one to a crystal that really has none."], "caution": "The crystal's structure or ground state is in some doubt; see the notes after the results.", "structure": {"cell": {"a": 4.065, "b": 13.426, "c": 10.684}, "sites": [["Na", "4c", 0, 0.2467, 0.25], ["Cu", "4c", 0, 0.5266, 0.25], ["Np", "4a", 0, 0, 0], ["Se", "4c", 0, 0.9211, 0.25], ["Se", "8f", 0, 0.3646, 0.5709]], "relaxed_in": "r²SCAN", "starting_structure": "a calculated one from the Alexandria database"}, "values": {"sites": {"Na": {"Vzz_1e21_V_per_m2": -0.25, "asymmetry": 0.79, "isotope": "23Na", "quadrupole_coupling_size_MHz": 0.639, "highest_NQR_line_MHz": 0.351}, "Cu": {"Vzz_1e21_V_per_m2": -0.49, "asymmetry": 0.72, "Vzz_axis": "along a", "isotope": "63Cu", "quadrupole_coupling_size_MHz": 2.59, "highest_NQR_line_MHz": 1.4}, "Np": {"Vzz_1e21_V_per_m2": null}, "Se1": {"Vzz_1e21_V_per_m2": 8.34, "asymmetry": 0.39}, "Se2": {"Vzz_1e21_V_per_m2": 10.2, "asymmetry": 0.04}}}, "ground_state": {"method": "r²SCAN", "program": "dft", "energy_above_hull_meV_per_atom": 0, "magnetic_order": "antiferromagnetic"}, "notes_on_the_results": {"notes": ["In 10²¹ V/m², Vzz comes out as +13.7 (asymmetry 0.68) at Np. That isn't given as a value, since the f shell may be partly filled, and this calculation can't be relied on for which of its orbitals are filled.", "By Löwdin's projections, Cu's d orbitals hold 9.74 electrons, and dxy + dx²−y² − (dxz + dyz)/2 − dz² is −0.04, with z along the axis of Vzz. These counts move charge from anions to cations, so they compare only between sites with like neighbours, and to about 0.03 electron. A positive imbalance makes Vzz more positive, but uneven p orbitals, which aren't counted, often outweigh it.", "The remaining notes are on the crystal's structure and ground state.", "The ground state's band edges weren't searched for again with spin–orbit coupling, so its gap with that may be too wide."]}, "run_times": {"this_property": ["r²SCAN single point with electric field gradients (24 atoms, 72 k-points, spin-polarised): 44 s on 16 vCPUs (AMD EPYC).", "r²SCAN single point (24 atoms, 72 k-points, spin-polarised): 1.7 min on 16 vCPUs (Intel Xeon).", "Together these used 39 vCPU-minutes."]}}